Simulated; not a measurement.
{"formula": "Al4SiC4", "space_group": "P6_3mc", "property": "core-level binding energy in X-ray photoemission", "of": {"line": "Si 2p3/2"}, "method": {"name": "HSE06 without the valence electrons' spin–orbit coupling, with a core electron taken out of one atom in a supercell of 162 atoms, and the valence electrons relaxed (ΔSCF)", "program": "dft", "known_error": "In our tests without moments, this calculation in HSE06 missed 25 measured lines of B to Ti by 0.45 eV on average, mostly on the low side."}, "notes": ["The hole leaves the supercell charged. The DFT code adds 0.17 eV for its periodic images, with the electrons' permittivity of 6.8 to 7.8 that it gives in r²SCAN.", "Counted from the valence band's top, an energy tells as much of that top as of the atom's charge, and a spectrum that is counted from the Fermi level would lie higher.", "The energies are the calculation's own, with no measured line to set their scale. In the supercell, the DFT code's search for a lower state of the electrons was off. Satellites, vibrations and surfaces are left out.", "The remaining notes are on the crystal's structure and ground state.", "The gap in r²SCAN is typically 20 to 30% too narrow, by our tests."], "caution": "The crystal's structure or ground state is in some doubt; see the notes after the results.", "values": {"binding_energy_from_the_valence_band_top_eV": 99.5, "counted_from": "the valence band's top"}, "structure": {"cell": {"a": 3.276, "c": 21.689}, "sites": [["Al", "2a", 0, 0, 0], ["Al", "2b", "1/3", "2/3", 0.0849], ["Al", "2b", "1/3", "2/3", 0.3035], ["Al", "2b", "1/3", "2/3", 0.8956], ["Si", "2a", 0, 0, 0.1858], ["C", "2a", 0, 0, 0.1], ["C", "2a", 0, 0, 0.3488], ["C", "2b", "1/3", "2/3", 0.2132], ["C", "2b", "1/3", "2/3", 0.9836]], "relaxed_in": "r²SCAN", "starting_structure": "a measured one from the Crystallography Open Database"}, "ground_state": {"method": "r²SCAN", "program": "dft", "energy_above_hull_meV_per_atom": 51, "magnetic_order": "none"}, "notes_on_the_results": {"notes": ["The same calculation in plain r²SCAN gives 101.57 eV. Part of that difference is the core's own, and alike in all of the element's crystals.", "The remaining notes are on the crystal's structure and ground state.", "Learned potentials relaxed some other structures of this formula and put them higher, and DFT didn't calculate them, so one may still be lower."]}, "run_times": {"this_property": ["HSE06 single point (18 atoms, 81 k-points): 13 s on 16 vCPUs (AMD EPYC).", "r²SCAN DFPT permittivity and Born charges with their ground state (18 atoms, 162 k-points, 162-point k-mesh for the density and further k-points of its own for the field's response): 13 s on 16 vCPUs (AMD EPYC).", "pydefect, image-charge correction: 2 s on 4 vCPUs (Intel Xeon).", "HSE06 ΔSCF core-level binding energy from a ground state and a spin-polarised core-hole run (162 atoms, 9 k-points): 26 min on 32 vCPUs (Intel Xeon).", "r²SCAN single point (18 atoms, 81 k-points): 9 s on 4 vCPUs (AMD EPYC).", "r²SCAN ΔSCF core-level binding energy from a ground state and a spin-polarised core-hole run (162 atoms, 9 k-points): 2.8 min on 16 vCPUs (AMD EPYC).", "Together these used 15 vCPU-hours."]}}